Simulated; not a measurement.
{"formula": "Y7Co2S2", "space_group": "Imm2", "property": "electric field gradients and quadrupole couplings", "method": {"name": "r²SCAN", "program": "dft", "known_error": "In our tests on 74 crystals, none a known magnet or with a U, 83 quadrupole couplings lay typically 10% from the measured ones, but small ones can be far off, and in four salts with nearly degenerate d orbitals Fe's Mössbauer splittings were mostly 1.6 to 3 times too large."}, "notes": ["The gradients are for atoms at rest. Vzz is the tensor's principal value of largest size. A coupling is the size of eQVzz/h, for the isotope's tabulated quadrupole moment Q (Stone, IAEA, INDC(NDS)-0833, 2021). A site's number counts its element's sites in the structure's order.", "The gradients are those of the magnetic state, whose order, uneven filling of the orbitals or slight distortion can give a site a gradient or an asymmetry that the structure's symmetry forbids. Where it makes a site's atoms differ, the largest is given. An NQR line leaves out the hyperfine field of that order, which would split it.", "The remaining notes are on the crystal's structure and ground state.", "r²SCAN can give a metal moments that are too large, or that the real one lacks, and can choose the wrong order."], "caution": "Some of these results are doubtful; see the notes after them.", "structure": {"cell": {"a": 3.733, "b": 15.201, "c": 9.265}, "sites": [["Y", "2a", 0, 0, 0], ["Y", "4d", 0, 0.1186, 0.3888], ["Y", "4d", 0, 0.3118, 0.5966], ["Y", "4d", 0, 0.3707, 0.2375], ["Co", "4d", 0, 0.2415, 0.8859], ["S", "2a", 0, 0, 0.6333], ["S", "2b", 0, 0.5, 0.7385]], "relaxed_in": "r²SCAN", "starting_structure": "a guess, made by putting other elements into a known structure and scaling its cell"}, "values": {"sites": {"Y1": {"Vzz_1e21_V_per_m2": 6.62, "asymmetry": 0.92}, "Y2": {"Vzz_1e21_V_per_m2": 4.66, "asymmetry": 0.65}, "Y3": {"Vzz_1e21_V_per_m2": 5.15, "asymmetry": 0.61}, "Y4": {"Vzz_1e21_V_per_m2": 1.94, "asymmetry": 0.46}, "Co": {"Vzz_1e21_V_per_m2": 5.32, "asymmetry": 0.34, "Vzz_axis": "along a", "isotope": "59Co", "quadrupole_coupling_size_MHz": 54.0, "highest_NQR_line_MHz": 11.4}, "S1": {"Vzz_1e21_V_per_m2": -2.6, "asymmetry": 0.88, "isotope": "33S", "quadrupole_coupling_size_MHz": 4.36, "highest_NQR_line_MHz": 2.45}, "S2": {"Vzz_1e21_V_per_m2": 1.19, "asymmetry": 0.17, "isotope": "33S", "quadrupole_coupling_size_MHz": 2.0, "highest_NQR_line_MHz": 1.0}}}, "ground_state": {"method": "r²SCAN", "program": "dft", "energy_above_hull_meV_per_atom": 68, "magnetic_order": "antiferromagnetic"}, "notes_on_the_results": {"notes": ["By Löwdin's projections, Co's d orbitals hold 7.84 electrons, and dxy + dx²−y² − (dxz + dyz)/2 − dz² is +0.11, with z along the axis of Vzz. These counts move charge from anions to cations, so they compare only between sites with like neighbours, and to about 0.03 electron. A positive imbalance makes Vzz more positive, but uneven p orbitals, which aren't counted, often outweigh it.", "At Y1, Y2, Y3, Y4, S1 and S2, a coarser mesh of k-points may change the gradient by up to a quarter, or by 0.04 × 10²¹ V/m² where it is small.", "Where the asymmetry is near 1, Vzz's sign and axis say little."]}, "run_times": {"this_property": ["r²SCAN single point with electric field gradients, 6 runs (22 atoms, spin-polarised): from 2.9 min (168 k-points) to 22 min (360 k-points) on 16 vCPUs (Intel Xeon), summing to 65 min.", "r²SCAN single point, 2 runs (22 atoms, 192 k-points, spin-polarised): 5.2 to 9.8 min each on 16 vCPUs (Intel Xeon).", "Together these used 21 vCPU-hours."]}}